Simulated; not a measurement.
{"formula": "Na3DyCl6", "space_group": "P2_1/c", "property": "point defect", "of": {"defect": "Hf on Dy's site"}, "method": {"name": "HSE06 supercell at one k-point, with the atoms held where r²SCAN+rVV10 left them after a search in PBEsol, and corrected for its size", "program": "VASP 6.6.1, with our DFT code for the band gap and the permittivities, and pydefect 0.10.1 for the correction"}, "notes": ["Charges from +1 to −3 were calculated, in a supercell of 60 atoms whose images lie 9.9 Å apart. There, at one mean-value k-point, away from Γ, VASP relaxed 24 defect structures with PBEsol, and then, with r²SCAN+rVV10, the best at each charge that the defect held. A relaxation stops, often at its first step in the second functional, once it is predicted to gain under 4 meV more in the first or 8 meV in the second, and that gain is counted. One that runs out of steps may have up to 50 meV left. The size correction (after Kumagai and Oba) uses a static permittivity taken as 7 to 40 by axis. In our DFT code's perturbation theory with r²SCAN a polar vibration is too near zero in frequency to fix the permittivity, and that vibration is taken as real and very soft.", "Each charge's spin was chosen at a k-point that splits degenerate levels, and in PBEsol unless another came close there, so a higher one may be the true one. Only the nearest neighbours are listed, so longer bonds may be left out.", "Spin–orbit coupling is left out, though it is strong in the 5d shell of Hf, so any level or spin that involves that shell is less sure.", "The remaining notes are on the crystal's structure and ground state.", "Dy is calculated as trivalent, with its 4f electrons held in the core, so their moment and levels are left out. Its PAW file is pslibrary's, regenerated with an added f projector that was set by agreement with VASP.", "The gap in r²SCAN+rVV10 is usually too narrow, but the 4f levels that are left out, above all Pr's and Tb's, can really lie inside a wide gap, and make the real one narrower still."], "caution": "Some of these results are doubtful; see the notes after them.", "values": {"host_band_gap_eV": 6.77, "stable_charges": [1, 0, -1], "further_charges_may_be_stable": true, "transition_levels": [{"charges": "+1/0", "above_valence_band_eV": 4.88, "below_conduction_band_eV": 1.88}, {"charges": "0/-1", "above_valence_band_eV": 6.13, "below_conduction_band_eV": 0.64}]}, "structure": {"cell": {"a": 6.7, "b": 7.226, "c": 11.932, "beta": 122.89}, "sites": [["Na", "2a", 0, 0, 0], ["Na", "4e", 0.2077, 0.0882, 0.7418], ["Dy", "2d", 0.5, 0, 0.5], ["Cl", "4e", 0.1114, 0.1802, 0.4313], ["Cl", "4e", 0.2518, 0.6917, 0.4205], ["Cl", "4e", 0.4052, 0.0625, 0.2576]], "relaxed_in": "r²SCAN+rVV10", "starting_structure": "a measured one from the Crystallography Open Database"}, "ground_state": {"method": "r²SCAN+rVV10", "program": "our DFT code", "energy_above_hull_meV_per_atom": 7, "magnetic_order_without_4f_moments": "none"}, "notes_on_the_results": {"notes": ["VASP then ran HSE06 on six of the defect's structures and on the perfect cell, with the atoms held. Those are the states that were stable in r²SCAN or might become so, with any other spin that lay lowest in PBEsol but that neither of the two could hold, and the hybrid hasn't tested any other charge. The valence-band top is the perfect cell's highest level, moved by r²SCAN's step from its k-point to the true top, and the gap of 6.8 eV is HSE06's by our DFT code. The 4f electrons of Dy are held in the core, so any band edge, level or trapping that they would bring is left out.", "As the Fermi level rises through the gap, the defect's charge goes from +1 to 0, then −1. (+1/0) lies 4.88 eV above the valence-band top and 1.88 eV below the conduction-band bottom. (0/−1) lies 6.13 eV above the valence-band top and 0.64 eV below the conduction-band bottom.", "Counting from the valence-band top, the study from r²SCAN+rVV10's energies, in the same gap, has (+1/0) at 4.89 eV; (0/−1) at 6.06 eV.", "At a charge of +1, it has 6 Cl at 2.45 Å, where Dy had 6 Cl at 2.61 to 2.64 Å. At a charge of 0, with one unpaired electron and 98% of the atoms' spin on one Hf, it has 6 Cl at 2.52 Å, where Dy had 6 Cl at 2.61 to 2.64 Å. At a charge of −1, with two unpaired electrons and 98% of the atoms' spin on one Hf, it has 6 Cl at 2.62 Å, where Dy had 6 Cl at 2.61 to 2.64 Å.", "At a charge of −3 and −2 the run of a structure that isn't among the stable ones in r²SCAN didn't finish soundly, and is left out.", "Where Hf has a partly filled d or f shell, its levels are less sure, since its structures and spins come from semilocal functionals, and a hybrid too can misplace such a shell. At a charge of −2 a state with three unpaired electrons lay lowest in PBEsol, but had some of its charge in a band. So the one that was kept, with one unpaired electron, may be an excited state, and that charge more stable than it seems.", "In the study in r²SCAN, the last electron at a charge of −1 is bound hardly more deeply, if at all, than one that traps itself in the perfect crystal, which gains 0.83 eV with its self-interaction avoided. So it may belong or pass to the host, and that charge may not be stable. HSE06 often makes so wide a gap too narrow, by a few tenths of an eV or, in the widest, by over 2 eV, so levels may lie further from one edge or both than is given, and one just inside the true gap may be missed."], "on_the_method": {"known_error": "Twenty donors' levels were 0.13 eV from measured ones on average, but the eight deeper than 0.1 eV were 0.3 off and the worst 1.2."}}, "run_times": {"this_property": ["Our DFT code, r²SCAN single point (20 atoms, 24 k-points): 13 s on 4 vCPUs (Intel Xeon).", "Our DFT code, r²SCAN single point (20 atoms, 90 k-points): 13 s on 16 vCPUs (Intel Xeon).", "Our DFT code, r²SCAN single point with band energies, 2 runs (20 atoms, 24 k-points): 7 s (bands at 51 k-points) and 10 s (bands at 24 k-points) on 16 vCPUs.", "Our DFT code, r²SCAN single point with band energies (20 atoms, 40 k-points, bands at 4 k-points): 23 s on 4 vCPUs (Intel Xeon).", "Our DFT code, HSE06 single point with band energies (20 atoms, 12 k-points, bands at 3 k-points): 85 s on 16 vCPUs (Intel Xeon).", "Our DFT code, r²SCAN DFPT Γ-point phonons, permittivity and Born charges with their ground state (20 atoms, 24 k-points, 96-point k-mesh for the field's response in a reduced basis): 10 min on 16 vCPUs (Intel Xeon).", "pydefect, finite-size charge corrections, 30 runs: 2 to 4 s each on 4 vCPUs (AMD EPYC), summing to 85 s.", "Its runs, timed or not, include those on the perfect crystal, and the semilocal search for the defect's structures."]}}